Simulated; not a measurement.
{"formula": "NiSc2NpO8", "space_group": "C2/m", "property": "refractive index and optical absorption", "method": {"name": "r²SCAN+U by independent particles, moved to HSE06's gap, without excitons, local fields, phonons or spin–orbit coupling", "program": "dft", "known_error": "We have no test on magnets, and in our tests on 54 other crystals with direct gaps over 1.2 eV, it missed the refractive index measured below the gap by 3% on average."}, "notes": ["Spin–orbit coupling, which is left out, may change the gap and this spectrum.", "HSE06 can hold up moments and open a false gap in a compound that is really a metal, as many with one d electron or a mixed valence are.", "The onsets share the error of HSE06's gap. In our tests on 44 magnetic insulators of 3d metals, HSE06 missed the measured gap, mostly an edge of absorption, by 0.7 eV on average, and was usually too wide.", "Coordinates of k are in the reciprocal axes of the conventional cell.", "The remaining notes are on the crystal's structure and ground state.", "In our tests on oxides, the gap in r²SCAN with a U missed measured ones by 0.5 eV on average, and was about as often too wide as too narrow.", "r²SCAN+U can choose the wrong magnetic order, or give one to a crystal that really has none."], "caution": "Some of these results are doubtful; see the notes after them.", "values": {"refractive_index_at_long_wavelengths": 2.35, "electronic_permittivity": 5.52, "refractive_index_at_589_nm": 2.56, "refractive_index_at_589_nm_by_polarisation": {"at 17° from a": 2.37, "along b": 2.65, "at 22° from c": 2.65}, "birefringence_at_long_wavelengths": 0.3, "birefringence_at_589_nm": 0.286, "abbe_number": null, "onset_of_direct_absorption_at_1_per_μm_eV": 2.19, "onset_above_band_gap_eV": 0.31, "onset_of_direct_absorption_at_10_per_μm_eV": 3.05, "direct_absorption_at_589_nm_per_μm": 0, "efficiency_of_an_ideal_solar_cell_0.5_μm_thick_by_direct_absorption_percent": 13.9}, "structure": {"cell": {"a": 6.928, "b": 6.532, "c": 6.408, "beta": 94.68}, "sites": [["Ni", "2a", 0, 0, 0], ["Sc", "4i", 0.4764, 0, 0.2286], ["Np", "2c", 0, 0, 0.5], ["O", "4g", 0, 0.291, 0], ["O", "4h", 0, 0.3034, 0.5], ["O", "4i", 0.1774, 0, 0.2373], ["O", "4i", 0.1984, 0, 0.723]], "relaxed_in": "r²SCAN+U (U = 2.4 eV on Ni)", "starting_structure": "a calculated one from the Alexandria database"}, "ground_state": {"method": "r²SCAN+U", "program": "dft", "energy_above_hull_meV_per_atom": 126, "magnetic_order": "ferromagnetic", "kind_of_order_is_decided_in_this_method": false}, "notes_on_the_results": {"notes": ["Every transition is moved up by 1.35 eV, which makes the least direct gap 2.13 eV, as in HSE06. The band gap in HSE06 is 1.88 eV, and without phonons nothing is absorbed between the two.", "The transition across r²SCAN+U's least direct gap, at a point near k = (0.73, 0, −0.4), is forbidden or nearly so: its Kane energy 2|p|²/m is under 0.01 eV. The first transition at that point whose mean Kane energy is 1 eV or more lies 2.58 eV higher.", "Some polarisation reaches 1 per μm at 2.17 eV, and at 2.33 eV all of them do, a spread of 0.16 eV. The first polarisation lies at 19° from a and the last along b, 90° apart.", "Up to 9 eV, the mean ε₂, smoothed by 0.1 eV, has peaks of 0.44 at 2.4 eV, 4.9 at 4.2 eV, 4.6 at 6.4 eV and 4.7 at 8.2 eV.", "The mean index rises by 0.1277 from 656 to 486 nm, for an Abbe number of 12.2, which doesn't count, since the crystal absorbs at or near those wavelengths.", "Sunlight (AM1.5G) offers 17.4 mA/cm² above the band gap of 1.88 eV, of which a film 500 nm thick on a mirror, with no reflection at its front, absorbs 9.7 by direct transitions. With only the radiative loss of a perfect absorber with that gap, a film's efficiency would be 13.9%. That is as uncertain as the absorption near the edge.", "The shift exceeds the gap that it corrects, so the strength of the absorption near the edge is uncertain. Where that absorption is strong, the index is uncertain too, even at long wavelengths. In a magnet one shift for all transitions is crude, and those within an ion's own shell, which colour many such crystals, are missing. With Np, spin–orbit coupling could lower the edge by anything from almost nothing to about 1.2 eV, and no value from this spectrum is corrected for that. If p, d or f levels of Np form a band edge, spin–orbit coupling mixes them, which can brighten a weak or forbidden transition, though not one that parity forbids, and can shrink the spread between polarisations. r²SCAN+U misplaces the f levels of Np, so the transitions from or to them are unreliable.", "The remaining notes are on the crystal's structure and ground state.", "The magnetic order is undecided, since the lowest states are too close to rank with confidence.", "The gap depends on the order: in r²SCAN+U and on the same k-points, another state, with opposed spins and no net moment, has a gap that is 0.15 eV wider."]}, "run_times": {"this_property": ["HSE06 single point with band energies (12 atoms, 75 k-points, bands at 8 k-points, spin-polarised): 6.0 min on 16 vCPUs (Intel Xeon).", "r²SCAN+U single point with independent-particle optics, 2 runs (12 atoms, 256 k-points, spin-polarised): 68 s (1 k-point for the optics, 43 empty bands) and 6.2 min (61 empty bands, k·p interpolation between the k-points) on 16 vCPUs (Intel Xeon).", "Together these used 3.5 vCPU-hours."]}}